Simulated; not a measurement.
{"formula": "YNiGa", "space_group": "P-62m", "property": "optical response and colour of a metal", "method": {"name": "r²SCAN", "program": "dft", "known_error": "In our tests on 21 metals, its reflectance near 633 nm missed the measured one by 4 percentage points in the median, but by 19 to 28 in copper, TiN and AuAl₂, and in an earlier test by 38 in VN."}, "notes": ["The spectrum is that of independent particles, without local fields or spin–orbit coupling. The free electrons' damping isn't calculated, but taken as 0.1 eV. The transitions between bands are smeared by 0.1 eV, and their lifetimes, which would smooth peaks and dips, are left out.", "A reflectance is a flat surface's at normal incidence, and the colour is that of its mirror reflection in daylight. They and ε are means over polarisations. The film is free-standing and has that mean ε, and the sunlight is AM1.5G. The sphere is far smaller than the wavelength, and a value for a range is a mean over photon energy. The dip is the lowest clear local minimum from 390 to 750 nm, and its place is only rough.", "The lowest plasmon is taken as the first energy at which ε₁ rises through zero with an ε₂ under 2, or under 5 if that zero is sharp. The strongest peak of energy loss can lie far higher. Over 8 eV ε₁ often grazes zero, so the plasmon can be many eV wide, and another zero could have counted. Its energy hasn't been tested against measurement."], "caution": "The crystal's structure or ground state is in some doubt; see the notes after the results.", "values": {"unscreened_plasma_energy_of_free_electrons_eV": 4.09, "least_unscreened_plasma_energy_over_polarisations_eV": 3.43, "polarisation_of_plasmon_and_onset": "along c", "lowest_plasmon_eV": 14.31, "interband_onset_eV": null, "reflectance_percent": {"450 nm": 50, "550 nm": 56, "633 nm": 52, "650 nm": 51}, "permittivity_at_633_nm": {"ε1": 3.1, "ε2": 21}, "dip_in_reflectance": {"wavelength_nm": 740, "reflectance_percent": 48}, "interband_ε2": {"0.5 eV": 50, "0.75 eV": 34, "1 eV": 30, "1.25 eV": 25, "1.5 eV": 15, "2 eV": 21, "3 eV": 15, "5 eV": 6.3}, "colour_CIELAB": {"L*": 79, "a*": -5, "b*": 4, "C*": 6}, "sunlight_absorbed_by_an_opaque_piece_percent": 42, "daylight_through_a_10_nm_film_percent": 21, "width_of_hyperbolic_range_eV": 0.0, "absorption_of_a_small_sphere_in_water_um2_per_um3": {"400 to 700 nm": 15, "700 to 1350 nm": 6.7}, "mean_interband_ε2_from_800_to_2500_nm": 29}, "structure": {"cell": {"a": 6.985, "c": 3.762}, "sites": [["Y", "3f", 0.4142, 0, 0], ["Ni", "1a", 0, 0, 0], ["Ni", "2d", "1/3", "2/3", 0.5], ["Ga", "3g", 0.758, 0, 0.5]], "relaxed_in": "r²SCAN", "starting_structure": "a calculated one from the Open Quantum Materials Database"}, "ground_state": {"method": "r²SCAN", "program": "dft", "energy_above_hull_meV_per_atom": 31, "magnetic_order": "none"}, "notes_on_the_results": {"notes": ["The free electrons' plasma energy is 4.09 eV (3.4 across c and 5.2 along c). The plasmon is given for light polarised along c, where the crystal conducts best. That polarisation's ε₁ first rises through zero at 1.38 eV, but with an ε₂ of 15 that is too damped to count as a plasmon. The lowest zero that is sharp, or has little loss, is the plasmon at 14.31 eV.", "Up to 8 eV, the mean ε₂ of the transitions between bands has a local peak of 21 at 2.2 eV. For light polarised along c, the ε₂ of the transitions between bands is already over 1 at 0.3 eV, the lowest energy that is looked at, so no onset is given. A clear window, in which it stays under 1 just above the plasmon, is looked for only where the plasmon lies under 5 eV.", "At 633 nm, depending on the polarisation, it reflects 50% across c and 57% along c, a contrast of 7 points.", "The absorption of a small sphere of it in water has no strong, clear peak between 0.5 and 5 eV, but rises to 84 μm² per μm³ by 5 eV. The sphere's plasmon needs ε₁ near −3.5 and a small ε₂.", "From 2.05 eV to 2.32 eV, ε₁ is negative for one polarisation and positive for another, and that is the widest of several such stretches. But to count as hyperbolic it has to be larger in size than ε₂ in both, and no such range is 0.05 eV wide. Within that stretch it comes nearest at 2.20 eV, where ε is 4.0 + 20i across c and −5.2 + 25i along c.", "The remaining notes are on the crystal's structure and ground state.", "The crystal lies 31 meV per atom above another structure of this formula, one from the Materials Project in space group Pnma."]}, "run_times": {"this_property": ["r²SCAN single point with independent-particle optics (9 atoms, 588 k-points, 143 bands, k·p interpolation between the k-points): 69 s on 4 vCPUs (AMD EPYC)."]}}